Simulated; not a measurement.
{"formula": "CeCuBr6", "space_group": "C2/m", "property": "effective masses", "method": {"name": "r²SCAN+rVV10 without spin–orbit coupling or phonons, as the bare bands' conductivity masses, averaged over each edge's carriers at 300 K", "program": "The DFT code and BoltzTraP2 26.3.1"}, "notes": ["A carrier's mass is the harmonic mean over directions.", "The distance to the next band is the least at one k-point, among the states within 0.1 eV of the edge.", "The masses are averaged over magnetic domains.", "The moments are held in their order, which a real crystal may have lost at 300 K. Another order, even of nearly the same energy, can halve or double a heavy mass.", "The remaining notes are on the crystal's structure and ground state.", "r²SCAN leaves the 4f electron of trivalent Ce at the Fermi level, which can make an insulator a metal. A partly filled 4f shell has several states in r²SCAN, and a calculation can end in one that is up to 0.1 eV per atom above the lowest. r²SCAN binds monovalent Cu in halides too weakly against divalent Cu and the metal, by 0.3 to 0.5 eV for each Cu atom in our tests against measurement. So it makes the real CuCl, CuBr and CuI unstable, and halides with less Cu too stable.", "Without a U, the gap in r²SCAN+rVV10 of a compound with moments on an open d shell can be several times too narrow.", "r²SCAN+rVV10 can choose the wrong magnetic order, or give one to a crystal that really has none."], "caution": "Some of these results are doubtful; see the notes after them.", "structure": {"cell": {"a": 6.784, "b": 11.154, "c": 6.672, "beta": 94.42}, "sites": [["Ce", "2a", 0, 0, 0], ["Cu", "2c", 0, 0, 0.5], ["Br", "4i", 0.3362, 0, 0.2504], ["Br", "8j", 0.1501, 0.159, 0.7206]], "relaxed_in": "r²SCAN+rVV10", "starting_structure": "a calculated one from the Alexandria database"}, "values": {"electron_mass_mₑ": 7.8, "electron_masses_by_direction_mₑ": {"along b": 5.2, "at 21° from [101]": 5.9, "at 20° from [10−1]": 44}, "electron_density_of_states_mass_mₑ": 8.2, "effective_density_of_conduction_states_at_300_K_per_cm3": 5.9e+20, "distance_to_the_next_conduction_band_of_its_spin_eV": 0.28, "hole_mass_mₑ": 5.7, "hole_masses_by_direction_mₑ": {"at 3° from [10−1]": 2.1, "at 4° from [101]": 32, "along b": 39}, "hole_density_of_states_mass_mₑ": 9.6, "effective_density_of_valence_states_at_300_K_per_cm3": 7.4e+20, "distance_to_the_next_valence_band_of_its_spin_eV": 0.01}, "ground_state": {"method": "r²SCAN+rVV10", "program": "dft", "energy_above_hull_meV_per_atom": 65, "magnetic_order": "antiferromagnetic"}, "notes_on_the_results": {"notes": ["The gap of these bands, 0.70 eV, is well under HSE06's, 1.86, but HSE06 can overstate the gaps of such compounds, so either may be the nearer.", "The conduction band may be cerium's 4f, which r²SCAN misplaces.", "The magnetic cell is twice as large as the crystal's primitive cell. That folds the bands, so the next band can be the same one, brought from another wavevector.", "The remaining notes are on the crystal's structure and ground state.", "Its Ce comes out tetravalent, with no moment, which is doubtful in a compound without N, O, F or Cl: in our tests Ce was trivalent in all 30 such compounds that had a gap and a measured structure, though most of their formulas ask for that. So the real crystal, if it exists, may have moments on Ce, and then a narrower gap or none, whatever the method's usual error."], "on_the_method": {"known_error": "We have no test on magnets or on bands as narrow as its electrons' and holes', whose masses depend strongly on the functional, and whose real carriers often hop as small polarons."}}, "run_times": {"this_property": ["r²SCAN+rVV10 single point with band energies, 5 runs (16 atoms, 90 k-points, spin-polarised): from 36 s (bands at 299 k-points) to 1.7 min (bands at 320 k-points) on 16 vCPUs, summing to 4.6 min.", "BoltzTraP2, band interpolation and Boltzmann transport (16 atoms, 22 bands, 474 irreducible k-points): 11 s on 4 vCPUs (AMD EPYC).", "Together these used 74 vCPU-minutes."]}}